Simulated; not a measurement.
{"material": "amorphous MgO on monolayer WSe₂", "family": "amorphous insulators on monolayer channels", "design": {"channel": "WSe2", "host": "Mg", "guest": "Mg", "share": 0.2, "nitrogen": 0}, "what": "one periodic stack of amorphous MgO and monolayer WSe₂, with two interfaces", "formula": "Mg78W12H8O82Se24", "method": "A stack is periodic, with one perfect trigonal prismatic sheet of 12 formula units between the two faces of a film of the insulator. The film was melted and quenched alone by the learned potential PET-MAD, with every mass set to 25 u, and four hydrogens on each face, which extra anions balance (two H₂O in an oxide). Restraints kept it within 21 Å, the anions apart, and each hydrogen on an anion near its face. That potential, with D3's dispersion, laid the sheet on the film and set the stack's height. Then r²SCAN+rVV10 relaxed its atoms for up to about eight steps at Γ, and r²SCAN at one other k-point lined up the sheet and the film's middle by the potentials at their atoms. The insulator's edges are medians over 6 cells of the glass alone, which PET-MAD quenched and r²SCAN relaxed. They are from PBE0 with 1/ε∞ of exact exchange, in one snapshot of PET-MAD's zero-point and 300 K vibrations. The sheet is cut from the 2H crystal, as r²SCAN+rVV10 relaxes that. Its edges are the free sheet's in HSE06, each moved as spin–orbit coupling moves r²SCAN's. The code is our DFT code, but for the crystal, the spin–orbit shifts and the glass's ε∞, which are VASP's.", "check_against_measurements": {"summary": "This method failed its check, against 20 barriers for holes by photoemission on MoS₂ and WS₂ of one or more layers. A change of insulator was 1.31 eV off (root mean square), where 0.5 was allowed and predicting no change gives 1.28. The values were 1.0 eV off, and the worst, one each of TiO₂ and ZnO, 2.5 eV. Three changes of channel on silica were 0.95 eV off, against 0.57. Six conduction edges by internal photoemission were from 0.4 eV too low to 1.4 eV too high. These figures are from before hydrogen was tethered to the anions in the melt. The channel's gap, which the barrier for electrons subtracts, is unchecked, as are the density, the permittivity and the bonds.", "properties": {}}, "caveats": ["The barriers rest on the dipoles of the film's faces, which the potential and the assumed amount of hydrogen set, and the standard errors leave that out. The potential feels no long-range field, and nothing keeps a film unpolarised. So a stack's barriers are for the film's middle, between faces whose own can differ by 2 eV. An insulator that is grown on a sheet may meet it quite differently, and its screening of the sheet's gap isn't included.", "A stack has a gap if r²SCAN gives it over 0.3 eV at its one k-point. The others are averaged in, and the mean is unsound if they are the majority.", "By our own rule, a cell is partly crystallised if its cations' strongest Bragg peak is over half a perfect crystal's. Glassy ones have 0.15 to 0.4 of it, and some lie between.", "The hybrid's gaps of these glasses can miss those of real films by about 2 eV either way. Silica's is 9.9 eV against a measured 8.9 (Afanas'ev and Stesmans, 2000).", "The quick quench leaves defects in some films, such as molecules of water, or silicon with under four anions."], "this_stack": {"electron_barrier_ev": 2.079, "hole_barrier_ev": 1.819, "r2scan_gap_at_one_k_point_ev": 1.58}, "mean_of_all_stacks": {"electron_barrier_ev": 2.103, "hole_barrier_ev": 1.795, "percent_with_a_gap": 100.0}, "partly_crystallised": false, "strongest_bragg_peak_of_the_cations": 0.237, "closest_pair_across_without_hydrogen": {"atoms": "Se–O", "angstrom": 2.88}, "hydrogens_on_no_anion": 0, "oxygens_with_two_or_more_hydrogens": 0, "quench_ps": 15.3, "structure_from_learned_potential": {"lattice_angstrom": [[11.424, 0.0, 0.0], [-5.712, 9.894, 0.0], [0.0, 0.0, 25.816]], "sites_fractional": [["W", 0.1749, 0.6698, 0.0609], ["Se", 0.8407, 0.3348, 0.9966], ["Se", 0.8416, 0.3369, 0.1261], ["W", 0.3427, 0.0048, 0.0609], ["Se", 0.0084, 0.6685, 0.9958], ["Se", 0.0074, 0.6684, 0.1237], ["W", 0.1766, 0.1706, 0.0607], ["Se", 0.8414, 0.8371, 0.995], ["Se", 0.8402, 0.8348, 0.1238], ["W", 0.3429, 0.5035, 0.0611], ["Se", 0.0091, 0.1699, 0.9971], ["Se", 0.0087, 0.1683, 0.1251], ["W", 0.5082, 0.8347, 0.0612], ["Se", 0.1763, 0.5043, 0.9975], ["Se", 0.1756, 0.5037, 0.1255], ["W", 0.5085, 0.3369, 0.0612], ["Se", 0.1769, 0.0047, 0.9957], ["Se", 0.1753, 0.0032, 0.124], ["W", 0.674, 0.669, 0.0598], ["Se", 0.3426, 0.3372, 0.9964], ["Se", 0.3419, 0.3365, 0.1257], ["W", 0.8421, 0.0023, 0.0607], ["Se", 0.5073, 0.6693, 0.9957], ["Se", 0.5094, 0.6693, 0.1256], ["W", 0.6753, 0.1706, 0.0619], ["Se", 0.3412, 0.8369, 0.9976], ["Se", 0.3417, 0.837, 0.1254], ["W", 0.8408, 0.5019, 0.0604], ["Se", 0.5096, 0.1711, 0.9969], ["Se", 0.5082, 0.17, 0.1261], ["W", 0.0085, 0.8365, 0.0594], ["Se", 0.6742, 0.5016, 0.996], ["Se", 0.676, 0.5045, 0.125], ["W", 0.008, 0.3366, 0.0614], ["Se", 0.6756, 0.0038, 0.9979], ["Se", 0.6754, 0.0017, 0.1251], ["Mg", 0.08, 0.6844, 0.4204], ["O", 0.7086, 0.6417, 0.7197], ["Mg", 0.8476, 0.5775, 0.7295], ["Mg", 0.3263, 0.2121, 0.3068], ["O", 0.4841, 0.528, 0.6437], ["O", 0.0073, 0.8688, 0.664], ["Mg", 0.528, 0.6636, 0.5899], ["Mg", 0.8746, 0.022, 0.4452], ["O", 0.4212, 0.669, 0.4493], ["O", 0.3055, 0.3467, 0.5421], ["Mg", 0.0005, 0.2637, 0.8281], ["O", 0.0008, 0.8083, 0.2185], ["O", 0.8364, 0.8675, 0.4986], ["O", 0.2553, 0.76, 0.382], ["Mg", 0.9731, 0.0631, 0.7597], ["Mg", 0.1105, 0.6617, 0.7784], ["O", 0.0555, 0.2007, 0.4492], ["O", 0.5175, 0.9929, 0.8933], ["Mg", 0.3791, 0.7889, 0.7036], ["O", 0.823, 0.2924, 0.442], ["Mg", 0.866, 0.2057, 0.5591], ["Mg", 0.3705, 0.6784, 0.8046], ["O", 0.365, 0.3875, 0.7344], ["Mg", 0.6415, 0.7653, 0.4626], ["O", 0.3608, 0.8814, 0.5336], ["O", 0.818, 0.5017, 0.6606], ["O", 0.5025, 0.195, 0.2799], ["O", 0.6261, 0.8595, 0.6104], ["O", 0.8099, 0.3393, 0.5758], ["O", 0.0296, 0.3119, 0.2449], ["Mg", 0.3561, 0.9559, 0.3653], ["Mg", 0.4708, 0.202, 0.4204], ["Mg", 0.652, 0.12, 0.4654], ["O", 0.1022, 0.4201, 0.383], ["O", 0.5628, 0.3365, 0.6057], ["Mg", 0.8651, 0.2797, 0.7397], ["Mg", 0.7719, 0.6716, 0.5313], ["Mg", 0.2566, 0.5965, 0.4053], ["Mg", 0.0118, 0.2098, 0.6591], ["O", 0.3129, 0.5978, 0.7021], ["O", 0.6155, 0.3763, 0.3957], ["Mg", 0.1293, 0.9972, 0.4055], ["O", 0.6964, 0.9508, 0.839], ["Mg", 0.9426, 0.6992, 0.6192], ["O", 0.0185, 0.8083, 0.4309], ["O", 0.6509, 0.6771, 0.3932], ["O", 0.8014, 0.5233, 0.5065], ["O", 0.2875, 0.0636, 0.5889], ["O", 0.5317, 0.1952, 0.4948], ["Mg", 0.6558, 0.8715, 0.7657], ["Mg", 0.1835, 0.0918, 0.8331], ["O", 0.2115, 0.4919, 0.8091], ["Mg", 0.4115, 0.5074, 0.4933], ["O", 0.3102, 0.9021, 0.2876], ["O", 0.5872, 0.6342, 0.5205], ["Mg", 0.864, 0.4465, 0.8207], ["O", 0.6719, 0.0754, 0.2381], ["Mg", 0.3816, 0.0176, 0.6412], ["Mg", 0.9412, 0.4354, 0.6359], ["Mg", 0.5357, 0.7658, 0.3765], ["O", 0.124, 0.588, 0.2843], ["O", 0.0596, 0.6128, 0.5965], ["Mg", 0.814, 0.8115, 0.6748], ["Mg", 0.5122, 0.5892, 0.2913], ["O", 0.3288, 0.6052, 0.5666], ["Mg", 0.6558, 0.1093, 0.8425], ["O", 0.836, 0.1729, 0.338], ["Mg", 0.1244, 0.9079, 0.7236], ["O", 0.8228, 0.2573, 0.8148], ["O", 0.8261, 0.2271, 0.6686], ["Mg", 0.9479, 0.588, 0.3132], ["O", 0.3329, 0.0507, 0.7084], ["O", 0.9986, 0.0936, 0.838], ["O", 0.5052, 0.1172, 0.812], ["Mg", 0.3528, 0.0499, 0.5188], ["O", 0.2049, 0.0526, 0.4787], ["Mg", 0.2282, 0.6218, 0.6276], ["Mg", 0.5205, 0.477, 0.3889], ["O", 0.0475, 0.3597, 0.8929], ["Mg", 0.3669, 0.2663, 0.5961], ["Mg", 0.1462, 0.5481, 0.8769], ["O", 0.1506, 0.2469, 0.3201], ["Mg", 0.1956, 0.8161, 0.5791], ["Mg", 0.6981, 0.6365, 0.7991], ["O", 0.0037, 0.741, 0.7614], ["O", 0.9788, 0.4826, 0.7459], ["Mg", 0.1587, 0.4301, 0.3076], ["O", 0.0252, 0.359, 0.5314], ["O", 0.6632, 0.7407, 0.2614], ["O", 0.8124, 0.3934, 0.2983], ["O", 0.3042, 0.0999, 0.3717], ["Mg", 0.9691, 0.5038, 0.5309], ["O", 0.2098, 0.0979, 0.251], ["Mg", 0.7868, 0.9335, 0.5628], ["Mg", 0.6939, 0.926, 0.2635], ["O", 0.8084, 0.9557, 0.7179], ["O", 0.5532, 0.9362, 0.7268], ["Mg", 0.8532, 0.9336, 0.8665], ["Mg", 0.2983, 0.4207, 0.6664], ["Mg", 0.6309, 0.362, 0.3194], ["Mg", 0.1474, 0.9107, 0.2689], ["O", 0.7144, 0.048, 0.5258], ["O", 0.3086, 0.8029, 0.7762], ["Mg", 0.1392, 0.4532, 0.7345], ["Mg", 0.0185, 0.3558, 0.4569], ["O", 0.942, 0.0842, 0.5987], ["O", 0.5665, 0.0722, 0.6277], ["Mg", 0.5223, 0.2942, 0.8141], ["O", 0.6796, 0.9339, 0.4219], ["Mg", 0.5446, 0.9537, 0.5694], ["Mg", 0.3116, 0.7401, 0.3106], ["O", 0.2927, 0.8153, 0.6444], ["O", 0.9506, 0.7609, 0.3149], ["O", 0.1184, 0.4128, 0.6432], ["Mg", 0.0033, 0.7708, 0.8396], ["O", 0.3521, 0.3748, 0.4331], ["O", 0.9248, 0.5393, 0.3862], ["O", 0.3256, 0.7208, 0.8757], ["Mg", 0.2814, 0.1921, 0.716], ["O", 0.4855, 0.4168, 0.3136], ["Mg", 0.0786, 0.1534, 0.2471], ["Mg", 0.7802, 0.4461, 0.4362], ["Mg", 0.1835, 0.3017, 0.3918], ["Mg", 0.0915, 0.0124, 0.6097], ["O", 0.5307, 0.0736, 0.4005], ["O", 0.7043, 0.4603, 0.8006], ["Mg", 0.3166, 0.397, 0.8042], ["Mg", 0.9519, 0.0935, 0.3344], ["O", 0.5367, 0.6758, 0.7871], ["O", 0.3516, 0.271, 0.8367], ["O", 0.8314, 0.7679, 0.8452], ["Mg", 0.3139, 0.7035, 0.5041], ["O", 0.2102, 0.2221, 0.6493], ["Mg", 0.6611, 0.0406, 0.3664], ["O", 0.0249, 0.2534, 0.7439], ["Mg", 0.0255, 0.8912, 0.4959], ["Mg", 0.2197, 0.2269, 0.4848], ["Mg", 0.3413, 0.9194, 0.8558], ["Mg", 0.8915, 0.353, 0.3681], ["O", 0.5389, 0.8904, 0.3191], ["Mg", 0.6805, 0.266, 0.6334], ["Mg", 0.8201, 0.237, 0.2673], ["Mg", 0.5079, 0.579, 0.7182], ["O", 0.1293, 0.5893, 0.4731], ["O", 0.8981, 0.0031, 0.2671], ["O", 0.1777, 0.9275, 0.8565], ["Mg", 0.4386, 0.0075, 0.7532], ["Mg", 0.8682, 0.7751, 0.3809], ["Mg", 0.1851, 0.4076, 0.5674], ["Mg", 0.6596, 0.349, 0.5393], ["Mg", 0.6831, 0.0118, 0.6666], ["O", 0.0382, 0.8341, 0.5626], ["O", 0.9518, 0.9758, 0.3859], ["O", 0.3625, 0.5989, 0.3298], ["O", 0.1368, 0.063, 0.7586], ["Mg", 0.4986, 0.0181, 0.2682], ["O", 0.7669, 0.6972, 0.6073], ["O", 0.0248, 0.6039, 0.8483], ["Mg", 0.8588, 0.811, 0.2616], ["Mg", 0.653, 0.5168, 0.6413], ["H", 0.0208, 0.8481, 0.1847], ["H", 0.0451, 0.3592, 0.2124], ["H", 0.5017, 0.2227, 0.2448], ["H", 0.1125, 0.5868, 0.2473], ["H", 0.6163, 0.8975, 0.8599], ["H", 0.5298, 0.9722, 0.9281], ["H", 0.0292, 0.3116, 0.925], ["H", 0.382, 0.7428, 0.9059]]}, "structure_after_r2scan": {"lattice_angstrom": [[11.424, 0.0, 0.0], [-5.712, 9.894, 0.0], [0.0, 0.0, 25.816]], "sites_fractional": [["W", 0.1914, 0.6877, 0.0594], ["Se", 0.8575, 0.3534, 0.9958], ["Se", 0.8582, 0.3545, 0.1243], ["W", 0.3597, 0.0226, 0.0592], ["Se", 0.026, 0.6876, 0.9937], ["Se", 0.0256, 0.6881, 0.1235], ["W", 0.1939, 0.1879, 0.0591], ["Se", 0.8594, 0.8556, 0.9933], ["Se", 0.8574, 0.8537, 0.1222], ["W", 0.3602, 0.5216, 0.0594], ["Se", 0.0269, 0.1875, 0.9951], ["Se", 0.0258, 0.1853, 0.1239], ["W", 0.527, 0.8548, 0.0591], ["Se", 0.1923, 0.5212, 0.9958], ["Se", 0.193, 0.5217, 0.1243], ["W", 0.5262, 0.3549, 0.0593], ["Se", 0.1942, 0.0226, 0.9936], ["Se", 0.1935, 0.0217, 0.1234], ["W", 0.6914, 0.6875, 0.058], ["Se", 0.3599, 0.355, 0.9943], ["Se", 0.3597, 0.3547, 0.1244], ["W", 0.8582, 0.0209, 0.0587], ["Se", 0.5246, 0.6877, 0.9937], ["Se", 0.5271, 0.6884, 0.1239], ["W", 0.6912, 0.1862, 0.0599], ["Se", 0.3581, 0.8547, 0.9954], ["Se", 0.3598, 0.855, 0.124], ["W", 0.8594, 0.5223, 0.059], ["Se", 0.5263, 0.1886, 0.9946], ["Se", 0.5259, 0.1881, 0.1247], ["W", 0.027, 0.855, 0.0582], ["Se", 0.6922, 0.5205, 0.9939], ["Se", 0.693, 0.523, 0.1238], ["W", 0.0257, 0.3536, 0.0598], ["Se", 0.6927, 0.0219, 0.994], ["Se", 0.6928, 0.0202, 0.1244], ["Mg", 0.075, 0.6796, 0.4198], ["O", 0.7059, 0.6433, 0.7214], ["Mg", 0.8374, 0.573, 0.7325], ["Mg", 0.3239, 0.2111, 0.3059], ["O", 0.4797, 0.5318, 0.6473], ["O", 0.0005, 0.8635, 0.665], ["Mg", 0.532, 0.6616, 0.5909], ["Mg", 0.8716, 0.0189, 0.4445], ["O", 0.4185, 0.6689, 0.4484], ["O", 0.302, 0.3355, 0.543], ["Mg", 0.0123, 0.2674, 0.8323], ["O", 0.0034, 0.8216, 0.2146], ["O", 0.8328, 0.8662, 0.4983], ["O", 0.2509, 0.7568, 0.3812], ["Mg", 0.9731, 0.0615, 0.7617], ["Mg", 0.1024, 0.6587, 0.7787], ["O", 0.052, 0.1978, 0.4489], ["O", 0.497, 0.9921, 0.8796], ["Mg", 0.3672, 0.7738, 0.7062], ["O", 0.8203, 0.2905, 0.4426], ["Mg", 0.8615, 0.2036, 0.5598], ["Mg", 0.3599, 0.6514, 0.8003], ["O", 0.3812, 0.3747, 0.7369], ["Mg", 0.6368, 0.7628, 0.4623], ["O", 0.3547, 0.875, 0.5347], ["O", 0.8134, 0.5008, 0.6628], ["O", 0.4998, 0.1924, 0.2806], ["O", 0.6256, 0.8577, 0.6106], ["O", 0.8038, 0.3347, 0.5778], ["O", 0.0259, 0.3104, 0.2437], ["Mg", 0.3513, 0.9534, 0.365], ["Mg", 0.467, 0.1977, 0.4209], ["Mg", 0.649, 0.1158, 0.4656], ["O", 0.0976, 0.4173, 0.382], ["O", 0.5561, 0.3311, 0.608], ["Mg", 0.8571, 0.2718, 0.7435], ["Mg", 0.769, 0.6693, 0.5317], ["Mg", 0.2538, 0.5932, 0.4041], ["Mg", 0.0048, 0.2066, 0.6616], ["O", 0.3172, 0.5865, 0.7192], ["O", 0.6093, 0.3726, 0.3966], ["Mg", 0.1249, 0.994, 0.4051], ["O", 0.6985, 0.9549, 0.8389], ["Mg", 0.9323, 0.6921, 0.6203], ["O", 0.014, 0.8048, 0.4302], ["O", 0.6461, 0.6759, 0.3907], ["O", 0.7959, 0.5183, 0.5074], ["O", 0.2793, 0.0488, 0.5907], ["O", 0.5266, 0.19, 0.4959], ["Mg", 0.6516, 0.8655, 0.7668], ["Mg", 0.1858, 0.0812, 0.8354], ["O", 0.1995, 0.459, 0.8142], ["Mg", 0.4039, 0.5062, 0.496], ["O", 0.3074, 0.9004, 0.2868], ["O", 0.5843, 0.6313, 0.52], ["Mg", 0.8663, 0.4459, 0.8221], ["O", 0.6675, 0.0733, 0.2349], ["Mg", 0.3746, 0.0027, 0.643], ["Mg", 0.9338, 0.4327, 0.6382], ["Mg", 0.5296, 0.7659, 0.3773], ["O", 0.1185, 0.5852, 0.2833], ["O", 0.0513, 0.6081, 0.5964], ["Mg", 0.8071, 0.8081, 0.6755], ["Mg", 0.5144, 0.5914, 0.2928], ["O", 0.3246, 0.5935, 0.563], ["Mg", 0.6586, 0.1138, 0.8374], ["O", 0.8309, 0.1708, 0.3368], ["Mg", 0.1145, 0.9011, 0.7253], ["O", 0.8374, 0.2615, 0.8206], ["O", 0.8218, 0.2248, 0.671], ["Mg", 0.9431, 0.5844, 0.3126], ["O", 0.3208, 0.0289, 0.7099], ["O", 0.005, 0.0942, 0.8404], ["O", 0.5616, 0.1614, 0.7901], ["Mg", 0.348, 0.044, 0.5193], ["O", 0.2015, 0.0482, 0.4787], ["Mg", 0.2199, 0.6142, 0.6205], ["Mg", 0.5149, 0.4745, 0.3898], ["O", 0.042, 0.3525, 0.9008], ["Mg", 0.3597, 0.2535, 0.597], ["Mg", 0.144, 0.534, 0.8768], ["O", 0.1467, 0.245, 0.3193], ["Mg", 0.1873, 0.8153, 0.58], ["Mg", 0.7007, 0.6422, 0.8023], ["O", 0.9949, 0.7371, 0.7644], ["O", 0.9756, 0.4781, 0.7484], ["Mg", 0.1562, 0.4294, 0.3068], ["O", 0.0236, 0.3557, 0.5334], ["O", 0.6608, 0.739, 0.2577], ["O", 0.8075, 0.3911, 0.2972], ["O", 0.2994, 0.0978, 0.3711], ["Mg", 0.9623, 0.4976, 0.5317], ["O", 0.2071, 0.0971, 0.2489], ["Mg", 0.7847, 0.9339, 0.5625], ["Mg", 0.6904, 0.9244, 0.2626], ["O", 0.8062, 0.9539, 0.7198], ["O", 0.5427, 0.9194, 0.727], ["Mg", 0.8534, 0.9377, 0.8672], ["Mg", 0.2986, 0.4131, 0.6717], ["Mg", 0.6271, 0.3597, 0.3202], ["Mg", 0.1441, 0.9092, 0.2695], ["O", 0.71, 0.0458, 0.5268], ["O", 0.3006, 0.7907, 0.7811], ["Mg", 0.1293, 0.4438, 0.7367], ["Mg", 0.0173, 0.3553, 0.4581], ["O", 0.9399, 0.0838, 0.5997], ["O", 0.5603, 0.0653, 0.6291], ["Mg", 0.532, 0.3066, 0.8058], ["O", 0.6768, 0.9338, 0.4223], ["Mg", 0.5413, 0.9497, 0.5701], ["Mg", 0.3054, 0.7367, 0.3094], ["O", 0.287, 0.7993, 0.6449], ["O", 0.9489, 0.7591, 0.3125], ["O", 0.1233, 0.4161, 0.6469], ["Mg", 0.9954, 0.7634, 0.8426], ["O", 0.3457, 0.3758, 0.4337], ["O", 0.9178, 0.5365, 0.3855], ["O", 0.3254, 0.6975, 0.8767], ["Mg", 0.2821, 0.1793, 0.7159], ["O", 0.4824, 0.4155, 0.3138], ["Mg", 0.0765, 0.1544, 0.2478], ["Mg", 0.7751, 0.4428, 0.4366], ["Mg", 0.1789, 0.2997, 0.3914], ["Mg", 0.0831, 0.0067, 0.6105], ["O", 0.5261, 0.0703, 0.4001], ["O", 0.7163, 0.4738, 0.8007], ["Mg", 0.309, 0.3708, 0.8043], ["Mg", 0.9466, 0.0914, 0.334], ["O", 0.5401, 0.673, 0.7918], ["O", 0.3583, 0.2568, 0.8382], ["O", 0.8296, 0.7686, 0.8509], ["Mg", 0.3081, 0.6993, 0.503], ["O", 0.209, 0.2174, 0.6511], ["Mg", 0.6582, 0.0393, 0.3665], ["O", 0.0205, 0.2468, 0.7431], ["Mg", 0.0206, 0.8871, 0.4957], ["Mg", 0.2167, 0.2232, 0.484], ["Mg", 0.3074, 0.8643, 0.8567], ["Mg", 0.889, 0.3509, 0.3683], ["O", 0.5391, 0.8908, 0.3181], ["Mg", 0.6735, 0.259, 0.6357], ["Mg", 0.8157, 0.2349, 0.2664], ["Mg", 0.5074, 0.5751, 0.7225], ["O", 0.1233, 0.583, 0.4724], ["O", 0.8949, 0.0032, 0.2659], ["O", 0.1716, 0.9142, 0.8597], ["Mg", 0.4404, 0.004, 0.7546], ["Mg", 0.8644, 0.7715, 0.3795], ["Mg", 0.1813, 0.3934, 0.5698], ["Mg", 0.654, 0.3442, 0.5409], ["Mg", 0.676, 0.0052, 0.6682], ["O", 0.0263, 0.8273, 0.5629], ["O", 0.9475, 0.9723, 0.3847], ["O", 0.3586, 0.598, 0.3291], ["O", 0.137, 0.0603, 0.7608], ["Mg", 0.4966, 0.0166, 0.2683], ["O", 0.7567, 0.6904, 0.6079], ["O", 0.0303, 0.6022, 0.8505], ["Mg", 0.8573, 0.8117, 0.26], ["Mg", 0.6456, 0.5124, 0.6436], ["H", 0.0367, 0.8929, 0.1894], ["H", 0.0389, 0.3589, 0.2117], ["H", 0.5028, 0.2228, 0.2455], ["H", 0.1054, 0.5826, 0.2463], ["H", 0.6156, 0.8962, 0.8575], ["H", 0.5077, 0.9764, 0.9155], ["H", 0.9615, 0.3215, 0.921], ["H", 0.3884, 0.7116, 0.904]]}, "definitions": "The barrier for holes is the channel's valence edge less the insulator's, and that for electrons is the insulator's conduction edge less the channel's. By our own rule, the glass's valence edge passes over one filled level for every 20 anions, which in oxides usually puts it 0.2 to 0.7 eV under the highest, and with nitrogen can put it further. Its conduction edge passes over up to as many empty levels that are spread over fewer than ten atoms.", "run_times": ["r²SCAN and HSE06 on the channel in our DFT code, 2 runs (3 to 12 atoms): 24 to 45 s each on 16 vCPUs (AMD EPYC, Intel Xeon).", "melt, quench and vibrations of the glass with PET-MAD, 6 runs (132 atoms): 2,167 to 2,276 s each on 4 vCPUs (AMD EPYC).", "r²SCAN relaxation of the glass in our DFT code, 6 runs (132 atoms): 111 to 925 s each on 16 vCPUs (AMD EPYC, Intel Xeon).", "levels of the glass in our DFT code, once with HSE06 and twice with dielectric-dependent PBE0, 6 runs (132 atoms): 323 to 548 s each on 16 vCPUs (AMD EPYC).", "melt and quench of the film with PET-MAD, 16 runs (168 atoms): 2,669 to 4,823 s each on 4 vCPUs (AMD EPYC).", "relaxation of the sheet on the film with PET-MAD and D3, 16 runs (204 atoms): 609 to 923 s each on 4 vCPUs (AMD EPYC).", "r²SCAN+rVV10 relaxation of the stack in our DFT code, 16 runs (204 atoms): 79 to 272 s each on 16 vCPUs (AMD EPYC, Intel Xeon)."]}